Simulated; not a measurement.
{"subject": "A step of wet etching: the In–N bond of In(OH)F(H₂O)–NHIn(OH)₂(H₂O), attacked in water by HCl, with 3 further water molecules", "context": "The cluster is a free molecule that stands for one site of InN, with no lattice to hold it. A metal starts with at most four neighbours here, fewer than it has in many solids, and so may react far more easily than its film. Its levels include its uptake of water, which is taken to be fast, so they aren't like for like with a nonmetal's. It can take up only the case's own few waters, which it shares with any second metal, so it may still have too few. The etchant is met in hydrochloric acid and the SC-2 clean. Clusters and etchants are crossed systematically, so this needn't be a workable etch, and one step's rate isn't a film's etch rate.", "cluster_smiles": "[OH][In]([OH])(<-[OH2])[NH:2][In:1]([OH])(<-[OH2])[F]", "etchant_smiles": "[ClH:3]", "numbered_atoms": "1 is the centre, 2 leaves it, and 3 or an atom like it attacks. Protons on N, O, S and halogens are free to move, so the names are of the starting forms.", "total_charge": 0, "method": {"search": "A learned potential (OrbMol-v2), with a correction for the solvent that we fitted to DFT, searched at random for the complexes, intermediates and saddles, with protons passing directly or by way of the other molecules. It kept only paths on which the named etchant breaks the named bond, though a water may bind the centre too, and which leave the cluster's other bonds whole. So an attack by another of the molecules, on another bond or on a capping group may be faster. It also left out structures with a further bridge to a metal, which can be much lower. Most of that search ran on a quicker network that we taught to copy the potential, which then refined the lowest. A second search tried more of the waters on each metal, and other ways of sharing them and their protons, at the minima and saddles of the likelier paths, and a third did so again at those that then seemed to decide the barrier. DFT converged those that seemed clearly lower, and ωB97M-V chose among them. B3LYP-D4 binds each of a metal's ligands about 10 kJ/mol more weakly than ωB97M-V. That, and its liking for H₃O⁺, were then allowed for in choosing those forms, the paths and the side wells. All structures are closed shells, so no path by way of radicals, or of the solid's own electrons and holes, was searched.", "structures_and_vibrations": "B3LYP-D4 in PySCF, in a C-PCM continuum of water with SMD's radii (but at least 2 Å for metals), then converged the lowest candidates, followed each saddle downhill to both its ends by relaxations in short steps, and gave the vibrations, by differences of its forces. Its basis is def2-SVP on H to F, and def2-TZVP on heavier atoms without the main groups' f functions, with diffuse functions on N, chalcogens and halogens. Every structure, vibration and energy here is from DFT or beyond. ", "energies": "Final energies are single points by PySCF, in the def2-TZVPD basis with density fitting, in SMD's continuum of water at 25 °C, with SMD18's radii for Br and I and at least 2 Å for each metal. Elements past Kr have def2's scalar-relativistic core potentials, and there is no other relativity, no spin–orbit coupling and no counterpoise correction. The second continuum is C-PCM, with 1.2 times the van der Waals radii (1.32 Å for H, and at least 2.4 Å for metals) and no surface tensions. The values in a vacuum are on the same structures. There most ions with two or more negative charges don't bind their last electrons, which only the basis holds in. CCSD(T) is a composite estimate of its basis limit in a vacuum, with ωB97M-V's solvation energy added: Hartree–Fock in quadruple zeta, MP2's correlation extrapolated from triple and quadruple zeta (both by PySCF), and Psi4's DLPNO-CCSD(T) less its local MP2 in triple zeta, with its normal cut-offs, but for a tight one on pairs and looser ones on triples. The bases are jun-cc-pV(n+d)Z for H, B to F and Al to Cl, cc-pwCVnZ for the d block, and aug-cc-pwCVnZ less its highest diffuse shell for the heavier p block, with core potentials from Cu on. The d block's outer cores and the heavier p block's d shells are correlated, and other cores are frozen. On 14 small reactions of ours, the local approximation was 0.014 eV (0.6% of their mean size) from canonical CCSD(T) on average, and at most 0.04 eV (3%), and bound every complex a little too weakly.", "charges_and_bond_orders": "Charges, Wiberg's bond orders (both in intrinsic atomic orbitals) and frontier levels are ωB97M-V's in SMD. Atoms are numbered by their lines in that point's own structure, and angles are in degrees.", "free_energies": "A free energy adds to each method's energy the zero-point and thermal terms of a rigid rotor and harmonic oscillator, with Grimme's free-rotor entropy for soft modes, at 1 mol/L. Each state is the lowest arrangement that was found for it, with no symmetry number or entropy of conformers, so values are for one bond. Changes of conformer and of hydrogen bonds, the moves of protons away from an intermediate's centre or within the reactants' and products' complexes, and a metal's uptake of water are all taken to be fast.", "barriers_and_rates": "The barrier is the largest rise in free energy along the path, from the separate reactants, their complex, or any intermediate that is reached before that rise's top. B3LYP-D4, with estimated thermal terms, judges which minima off the path are so reached. But where such a minimum seemed deep enough to raise the barrier, and its way in lay within about 30 kJ/mol of that top, ωB97M-V at 25 °C settles it for all methods. Every method's barrier is along the path that is lowest by ωB97M-V, which needn't be its own lowest. Rates are Eyring's, with no tunnelling or recrossing. The continuum is that of pure water at 25 °C at every temperature, which is a rough stand-in for a hot or concentrated bath, and its own entropy is counted in the energy. Bringing molecules together costs a gas's entropy here, so a barrier from the separate reactants probably grows too fast with temperature, by roughly 15 kJ/mol in 100 K, and these rates give no reliable activation energy."}, "known_errors": "These calculations missed their check against measurements, in every method. On 31 measured rates of molecules in water, ωB97M-V's barriers are 13 kJ/mol (17%) off on average, which is over a hundredfold in rate. It orders 49 of 53 clearly different pairs of molecules' rates rightly, but its differences are about as far off as the measured ones are large. Against 19 etch rates of Si, Ge and their compounds, each taken as one site's barrier, it's 27 kJ/mol (30%) off, and orders only 16 of 21 clear pairs rightly, so it doesn't predict selectivities. Its 22 activation energies are 30 kJ/mol (51%) too low on average. No molecule tested an oxidation, fluoride's attack on Si, or any bond of Si or Ge but Si–O, and nothing tested HfO₂, ZrO₂, a low-k film or any III–V compound but AlN. For metals, ωB97M-V's barriers are 15 kJ/mol (29%) too low on average for eight exchanges on dissolved Al and Ga. Against nine etch rates of metals' oxides they are 44 (54%) too low, and order only 8 of 14 clear pairs rightly. In our own tests, three new searches in place of the one, with an earlier and less thorough way of following them up, moved 102 barriers by 4 kJ/mol (6%) on average, 13 of them by over 10, and by at most 26. Converging and vibrating the structures again in a triple-zeta basis on every atom moved 21 smaller cases' barriers by 1.2 kJ/mol (1.4%) on average, and by at most 4. The forces leave out the grid's response. Adding it, on a finer grid, moved 34 structures' free energies by 0.3 kJ/mol on average (0.4% of a typical barrier), and by at most 3.", "separate_reactants": {"about": "The zero of every level is the cluster alone at 1 mol/L, and the etchant together with its waters at 1 mol/L, each in the continuum. That leaves out the coming together of Cl⁻ and H₃O⁺ from a dilute bath, whose free energy is +22 kJ/mol by ωB97M-V at 1 mol/L, from three waters round each. The cluster's form has NH₂(In)(In) and OH(In) in place of the named form's NH(In)(In) and OH₂(In), since none was found that is clearly lower by ωB97M-V. Its metal has taken up no more water there, so the other levels include any that it then binds.", "cluster": {"centre": "In6", "centre's_charge": 1.67, "centre's_neighbours": [{"atoms": "In6–N5", "group": "NH₂(In), which leaves", "length_ang": 2.165, "bond_order": 0.48, "charge": -1.01, "hydrogen_bonds_accepted": 0}, {"atoms": "In6–O7", "group": "OH", "length_ang": 2.083, "bond_order": 0.5, "charge": -0.91, "hydrogen_bonds_accepted": 1, "angle_from_the_leaving_atom": 106}, {"atoms": "In6–O8", "group": "OH", "length_ang": 2.049, "bond_order": 0.61, "charge": -0.99, "hydrogen_bonds_accepted": 0, "angle_from_the_leaving_atom": 118}, {"atoms": "In6–F9", "group": "F", "length_ang": 2.049, "bond_order": 0.46, "charge": -0.71, "hydrogen_bonds_accepted": 0, "angle_from_the_leaving_atom": 105}], "highest_filled_eV": -10.74, "lowest_empty_eV": -0.1, "imaginary_modes_counted_as_real_per_cm": ["30i"]}, "etchant_with_its_waters": {"molecules": "Cl⁻ + H₃O⁺ + 2 H₂O", "highest_filled_eV": -9.665}}, "mechanism": "binding first: the metal takes a new group, beside its waters or in place of one, and the bond breaks afterwards", "lowest_path_found": [{"point": "the reactants' complex", "molecules": "In₂H₁₅NO₈F⁺ + Cl⁻", "free_energy_at_25_C_kJ_per_mol": {"ωB97M-V": -95.1, "PBE0-D3(BJ)": -75.3, "r²SCAN-D4": -95.4, "LC-ωPBE-D3(BJ)": -83.1, "ωB97M-V in C-PCM": -121.2}, "energy_without_thermal_terms_by_ωB97M-V_kJ_per_mol": -171.0, "centre": "In6", "centre's_charge": 1.58, "centre's_neighbours": [{"atoms": "In6–N5", "group": "NH₂(In), which leaves", "length_ang": 2.195, "bond_order": 0.44, "charge": -1.01, "hydrogen_bonds_accepted": 0}, {"atoms": "In6–O7", "group": "OH₂", "length_ang": 2.262, "bond_order": 0.29, "charge": -0.76, "hydrogen_bonds_accepted": 0, "angle_from_the_leaving_atom": 94}, {"atoms": "In6–O8", "group": "OH", "length_ang": 2.121, "bond_order": 0.47, "charge": -0.93, "hydrogen_bonds_accepted": 1, "angle_from_the_leaving_atom": 93}, {"atoms": "In6–F9", "group": "F", "length_ang": 2.064, "bond_order": 0.44, "charge": -0.72, "hydrogen_bonds_accepted": 0, "angle_from_the_leaving_atom": 168}, {"atoms": "In6–O11", "group": "OH₂", "length_ang": 2.328, "bond_order": 0.25, "charge": -0.73, "hydrogen_bonds_accepted": 0, "angle_from_the_leaving_atom": 85}, {"atoms": "In6–O12", "group": "OH₂", "length_ang": 2.326, "bond_order": 0.24, "charge": -0.71, "hydrogen_bonds_accepted": 0, "angle_from_the_leaving_atom": 89}]}, {"point": "saddle 1", "what": "Between the two ends of its descents, In6–Cl10 forms.", "unstable_mode_per_cm": "19i", "that_mode_mostly_changes": ["In6–Cl10", "In6–O12"], "free_energy_at_25_C_kJ_per_mol": {"ωB97M-V": -78.9, "PBE0-D3(BJ)": -50.4, "r²SCAN-D4": -75.4, "LC-ωPBE-D3(BJ)": -59.5, "ωB97M-V in C-PCM": -103.1}, "energy_without_thermal_terms_by_ωB97M-V_kJ_per_mol": -149.2, "centre": "In6", "centre's_charge": 1.46, "centre's_neighbours": [{"atoms": "In6–N5", "group": "NH₂(In), which leaves", "length_ang": 2.169, "bond_order": 0.47, "charge": -0.99, "hydrogen_bonds_accepted": 0}, {"atoms": "In6–O7", "group": "OH", "length_ang": 2.058, "bond_order": 0.59, "charge": -0.99, "hydrogen_bonds_accepted": 0, "angle_from_the_leaving_atom": 172}, {"atoms": "In6–O8", "group": "OH₂", "length_ang": 2.473, "bond_order": 0.18, "charge": -0.73, "hydrogen_bonds_accepted": 0, "angle_from_the_leaving_atom": 87}, {"atoms": "In6–F9", "group": "F", "length_ang": 2.214, "bond_order": 0.28, "charge": -0.69, "hydrogen_bonds_accepted": 1, "angle_from_the_leaving_atom": 86}, {"atoms": "In6–Cl10", "group": "Cl", "length_ang": 2.817, "bond_order": 0.35, "charge": -0.65, "hydrogen_bonds_accepted": 1, "angle_from_the_leaving_atom": 84}, {"atoms": "In6–O11", "group": "OH₂", "length_ang": 2.313, "bond_order": 0.26, "charge": -0.75, "hydrogen_bonds_accepted": 0, "angle_from_the_leaving_atom": 101}, {"atoms": "In6–O12", "group": "OH₂", "length_ang": 2.491, "bond_order": 0.18, "charge": -0.74, "hydrogen_bonds_accepted": 0, "angle_from_the_leaving_atom": 86}]}, {"point": "intermediate 1", "what": "an intermediate with the bond whole, and a new group other than water on the metal", "molecules": "In₂H₁₃NO₇ClF + H₂O", "free_energy_at_25_C_kJ_per_mol": {"ωB97M-V": -113.6, "PBE0-D3(BJ)": -93.6, "r²SCAN-D4": -114.6, "LC-ωPBE-D3(BJ)": -101.6, "ωB97M-V in C-PCM": -144.5}, "energy_without_thermal_terms_by_ωB97M-V_kJ_per_mol": -185.7, "centre": "In6", "centre's_charge": 1.44, "centre's_neighbours": [{"atoms": "In6–N5", "group": "NH₂(In), which leaves", "length_ang": 2.215, "bond_order": 0.42, "charge": -1.01, "hydrogen_bonds_accepted": 0}, {"atoms": "In6–O7", "group": "OH₂", "length_ang": 2.293, "bond_order": 0.26, "charge": -0.76, "hydrogen_bonds_accepted": 0, "angle_from_the_leaving_atom": 98}, {"atoms": "In6–F9", "group": "F", "length_ang": 2.126, "bond_order": 0.35, "charge": -0.68, "hydrogen_bonds_accepted": 1, "angle_from_the_leaving_atom": 91}, {"atoms": "In6–Cl10", "group": "Cl", "length_ang": 2.498, "bond_order": 0.62, "charge": -0.59, "hydrogen_bonds_accepted": 0, "angle_from_the_leaving_atom": 99}, {"atoms": "In6–O11", "group": "OH₂", "length_ang": 2.352, "bond_order": 0.23, "charge": -0.71, "hydrogen_bonds_accepted": 0, "angle_from_the_leaving_atom": 176}, {"atoms": "In6–O13", "group": "OH", "length_ang": 2.131, "bond_order": 0.44, "charge": -0.94, "hydrogen_bonds_accepted": 1, "angle_from_the_leaving_atom": 92}]}, {"point": "saddle 2", "what": "Between the two ends of its descents, In6–N5 breaks and H24 moves from O11 to N5.", "unstable_mode_per_cm": "144i", "that_mode_mostly_changes": ["N5–In6", "N5–H24"], "free_energy_at_25_C_kJ_per_mol": {"ωB97M-V": -47.6, "PBE0-D3(BJ)": -34.2, "r²SCAN-D4": -55.7, "LC-ωPBE-D3(BJ)": -35.0, "ωB97M-V in C-PCM": -73.6}, "energy_without_thermal_terms_by_ωB97M-V_kJ_per_mol": -120.3, "centre": "In6", "centre's_charge": 1.48, "centre's_neighbours": [{"atoms": "In6–N5", "group": "NH₂(In), which leaves", "length_ang": 2.971, "bond_order": 0.11, "charge": -1.02, "hydrogen_bonds_accepted": 1}, {"atoms": "In6–O7", "group": "OH", "length_ang": 2.086, "bond_order": 0.5, "charge": -0.92, "hydrogen_bonds_accepted": 1, "angle_from_the_leaving_atom": 82}, {"atoms": "In6–O8", "group": "OH₂", "length_ang": 2.204, "bond_order": 0.33, "charge": -0.76, "hydrogen_bonds_accepted": 0, "angle_from_the_leaving_atom": 100}, {"atoms": "In6–F9", "group": "F", "length_ang": 2.076, "bond_order": 0.4, "charge": -0.67, "hydrogen_bonds_accepted": 1, "angle_from_the_leaving_atom": 74}, {"atoms": "In6–Cl10", "group": "Cl", "length_ang": 2.437, "bond_order": 0.7, "charge": -0.54, "hydrogen_bonds_accepted": 0, "angle_from_the_leaving_atom": 158}, {"atoms": "In6–O11", "group": "OH₂", "length_ang": 2.274, "bond_order": 0.27, "charge": -0.74, "hydrogen_bonds_accepted": 0, "angle_from_the_leaving_atom": 61}], "other_changing_bonds": [{"atoms": "N5–H24", "length_ang": 1.765, "bond_order": 0.12}]}, {"point": "the products' complex", "molecules": "InH₇O₄ClF + InH₈NO₄", "free_energy_at_25_C_kJ_per_mol": {"ωB97M-V": -121.7, "PBE0-D3(BJ)": -101.5, "r²SCAN-D4": -127.5, "LC-ωPBE-D3(BJ)": -112.9, "ωB97M-V in C-PCM": -160.3}, "energy_without_thermal_terms_by_ωB97M-V_kJ_per_mol": -184.5, "centre": "In6", "centre's_charge": 1.48, "centre's_neighbours": [{"atoms": "In6–N5", "group": "NH₃(In), which leaves", "length_ang": 6.015, "bond_order": 0, "charge": -0.81, "hydrogen_bonds_accepted": 0}, {"atoms": "In6–O7", "group": "OH", "length_ang": 2.108, "bond_order": 0.46, "charge": -0.93, "hydrogen_bonds_accepted": 1}, {"atoms": "In6–O8", "group": "OH₂", "length_ang": 2.239, "bond_order": 0.3, "charge": -0.76, "hydrogen_bonds_accepted": 0}, {"atoms": "In6–F9", "group": "F", "length_ang": 2.084, "bond_order": 0.42, "charge": -0.73, "hydrogen_bonds_accepted": 0}, {"atoms": "In6–Cl10", "group": "Cl", "length_ang": 2.482, "bond_order": 0.63, "charge": -0.58, "hydrogen_bonds_accepted": 0}, {"atoms": "In6–O11", "group": "OH₂", "length_ang": 2.247, "bond_order": 0.29, "charge": -0.77, "hydrogen_bonds_accepted": 0}, {"atoms": "In6–O13", "group": "OH₂", "length_ang": 2.344, "bond_order": 0.23, "charge": -0.72, "hydrogen_bonds_accepted": 0}]}], "barrier": {"at_25_C_kJ_per_mol": {"ωB97M-V": 66.0, "PBE0-D3(BJ)": 59.4, "r²SCAN-D4": 59.0, "LC-ωPBE-D3(BJ)": 66.6, "ωB97M-V in C-PCM": 70.8}, "range_over_the_methods_kJ_per_mol": 11.8, "that_range_as_percent_of_ωB97M-V's_barrier": 18, "by_ωB97M-V_it_runs": "from intermediate 1 to saddle 2", "its_parts_by_ωB97M-V_kJ_per_mol": {"energy_in_a_vacuum": 66.1, "the_continuum": -0.8, "zero_point_energy": -2.5, "thermal_enthalpy": -3.4, "minus_T_times_entropy": 6.6}, "the_same_rise_by_the_structures'_B3LYP-D4_kJ_per_mol": 63.0}, "rates": [{"celsius": 25, "barrier_by_ωB97M-V_kJ_per_mol": 66.0, "log10_of_the_rate_per_second_with_1_mol_per_L_of_etchant_with_its_parts_together": {"ωB97M-V": 1.2, "PBE0-D3(BJ)": 2.4, "r²SCAN-D4": 2.5, "LC-ωPBE-D3(BJ)": 1.1, "ωB97M-V in C-PCM": 0.4}}, {"celsius": 80, "barrier_by_ωB97M-V_kJ_per_mol": 67.2, "log10_of_the_rate_per_second_with_1_mol_per_L_of_etchant_with_its_parts_together": {"ωB97M-V": 2.9, "PBE0-D3(BJ)": 3.9, "r²SCAN-D4": 4.0, "LC-ωPBE-D3(BJ)": 2.8, "ωB97M-V in C-PCM": 2.2}}], "net_reaction": {"about": "That bond's reaction with the neutral reagent, between separate molecules in the continuum with no explicit water, each at 1 mol/L but for water, which is pure. The form of [OH][In]([OH])(<-[OH2])[NH][In]([OH])(<-[OH2])[F] that is used has NH₂(In)(In) and OH(In) in place of the named form's NH(In)(In) and OH₂(In), since none was found that is clearly lower by ωB97M-V. The form of [NH2][In]([OH])([OH])<-[OH2] that is used has NH₃(In) and OH(In) in place of the named form's NH₂(In) and OH₂(In), since none was found that is clearly lower by ωB97M-V. Against eight measured equilibria, ωB97M-V's net reactions are 28 kJ/mol (109%) too favourable for the four in which HF replaces a borate's OH, and 6 (47%) off on average for the rest.", "smiles": "Cl + [OH][In]([OH])(<-[OH2])[NH][In]([OH])(<-[OH2])[F] >> [NH2][In]([OH])([OH])<-[OH2] + [OH][In](<-[OH2])([F])[Cl]", "free_energy_at_25_C_kJ_per_mol": {"ωB97M-V": -78.8, "PBE0-D3(BJ)": -75.7, "r²SCAN-D4": -77.2, "LC-ωPBE-D3(BJ)": -73.4, "CCSD(T)": -78.5, "ωB97M-V in C-PCM": -74.8}, "energy_without_thermal_terms_by_ωB97M-V_kJ_per_mol": -68.7}, "starts_in_the_search": 11602, "doubts": ["Some of these results are doubtful; see the notes after them."], "series": ["M(OH)F(H₂O)–NHM(OH)₂(H₂O), in which what changes is the element M", "In(OH)F(H₂O)–NHIn(OH)₂(H₂O) with each etchant"], "structures_ang": {"the separate cluster": ["O -2.127 -0.376 -2.647", "In -0.504 0.228 -1.556", "O 1.014 1.348 -2.352", "O -1.374 1.549 -0.029", "N 0.334 -1.330 -0.322", "In 0.811 -0.813 1.726", "O -0.385 0.831 2.179", "O 2.775 -0.462 2.188", "F 0.061 -2.357 2.845", "H -2.226 0.202 -3.419", "H 0.667 1.909 -3.063", "H -2.342 1.480 0.020", "H -1.002 1.314 0.916", "H 1.187 -1.676 -0.775", "H -0.315 -2.125 -0.310", "H 3.305 -1.244 1.970", "H 0.121 1.525 2.629"], "the reactants' complex": ["O 0.078 -2.285 1.264", "In -0.530 -1.829 -0.688", "O -1.182 -3.271 -1.993", "O 1.650 -2.230 -1.358", "N -0.193 0.253 -1.157", "In -0.047 1.527 0.625", "O 1.140 0.010 1.811", "O -1.953 0.942 1.348", "F 0.349 2.973 2.044", "Cl 3.737 -0.394 0.052", "O 2.006 2.175 -0.261", "O -0.889 3.307 -0.613", "O -2.571 -1.254 0.197", "H -0.698 -2.476 1.813", "H -2.134 -3.407 -1.871", "H 1.939 -3.142 -1.191", "H 2.322 -1.653 -0.906", "H 0.650 0.355 -1.728", "H 0.710 -0.911 1.698", "H -2.404 -0.369 0.704", "H -1.982 0.917 2.316", "H 2.030 -0.101 1.399", "H 2.416 2.884 0.262", "H 2.647 1.417 -0.228", "H -0.967 0.589 -1.737", "H -1.314 3.986 -0.063", "H -3.248 -1.064 -0.472", "H -1.562 3.050 -1.266"], "saddle 1": ["O -1.062 0.484 -2.693", "In -2.022 0.156 -0.871", "O -4.061 0.016 -0.827", "O -1.774 2.451 -0.501", "N -0.711 -0.024 0.839", "In 1.401 -0.137 0.358", "O 3.447 -0.253 0.169", "O 1.836 0.672 2.655", "F 0.896 -2.045 -0.645", "Cl 1.258 2.675 0.350", "O 1.394 0.464 -1.875", "O 1.457 -2.072 1.926", "O -1.594 -2.091 -1.228", "H -1.233 -0.254 -3.297", "H -4.420 0.713 -0.256", "H -1.964 2.987 -1.289", "H -0.832 2.648 -0.269", "H -0.958 -0.876 1.351", "H 3.844 -0.255 1.052", "H 1.190 0.340 3.299", "H 1.660 1.627 2.582", "H -0.612 -2.187 -1.018", "H 1.661 1.398 -1.899", "H 0.451 0.455 -2.262", "H -0.866 0.750 1.490", "H 1.328 -2.708 1.198", "H -2.060 -2.680 -0.613", "H 2.344 -2.255 2.275"], "intermediate 1": ["O 0.708 -2.830 -0.022", "In 0.531 -1.193 1.573", "O 2.223 -0.291 0.730", "O 0.365 0.626 2.984", "N -1.291 -0.627 0.577", "In -1.023 0.138 -1.485", "O 1.138 0.878 -1.287", "O 0.734 -2.421 3.208", "F -1.372 2.132 -0.838", "Cl -3.358 -0.188 -2.312", "O -0.617 1.039 -3.619", "O -0.498 2.695 1.565", "O -0.188 -1.712 -2.136", "H 1.619 -3.140 -0.142", "H 1.619 0.453 -0.488", "H -0.275 0.494 3.702", "H -0.814 2.485 0.645", "H -1.912 -1.440 0.529", "H 2.596 0.361 1.343", "H 1.126 1.831 -1.108", "H 0.714 -3.347 2.920", "H 0.412 -2.425 -0.928", "H -1.405 1.433 -4.028", "H 0.053 1.743 -3.617", "H 0.183 3.376 1.454", "H -1.789 0.070 1.135", "H 0.482 -1.564 -2.820", "H 0.039 1.422 2.466"], "saddle 2": ["O -0.905 1.958 2.261", "In 1.315 0.890 -0.766", "O 2.768 1.841 -1.889", "O 1.943 -1.136 -1.638", "N -0.671 0.455 -1.384", "In -1.236 -1.792 0.475", "O 0.169 -2.757 -0.728", "O 0.381 -1.482 1.941", "F -2.170 -0.129 1.293", "Cl -2.513 -3.544 1.588", "O -2.631 -1.420 -1.282", "O 2.025 0.194 1.091", "O 0.725 2.839 0.368", "H -1.584 2.572 2.578", "H -0.283 -3.161 -1.485", "H 2.820 -1.430 -1.348", "H 1.274 -1.828 -1.287", "H -0.616 0.442 -2.409", "H -1.400 1.177 1.903", "H 0.042 -1.169 2.795", "H 2.832 2.767 -1.610", "H 0.066 2.585 1.081", "H -2.567 -2.110 -1.965", "H -2.009 -0.681 -1.566", "H -1.240 1.276 -1.158", "H 1.084 -0.760 1.619", "H 0.272 3.480 -0.201", "H 2.105 0.926 1.721"], "the products' complex": ["O -2.074 -0.230 -0.018", "In -1.186 0.427 -1.805", "O -2.018 -0.077 -3.633", "O 0.624 1.478 -1.571", "N -2.291 2.434 -1.817", "In 1.565 -0.339 1.874", "O 1.812 -1.387 0.062", "O 0.907 1.589 0.947", "F 3.561 0.255 1.927", "Cl 1.062 0.488 4.160", "O -0.536 -1.130 1.781", "O 0.047 -1.486 -1.753", "O 2.152 -2.360 2.904", "H -2.670 0.436 0.355", "H -2.092 2.983 -0.976", "H 1.361 0.950 -1.913", "H 0.836 1.565 -0.090", "H -2.009 3.003 -2.620", "H 2.663 -1.162 -0.342", "H 1.490 2.331 1.171", "H -1.668 -0.932 -3.925", "H 1.965 -3.124 2.332", "H -1.003 -1.012 2.624", "H -1.160 -0.735 1.048", "H -3.307 2.319 -1.870", "H 0.762 -1.458 -1.001", "H 1.695 -2.548 3.742", "H -0.488 -2.280 -1.594"]}, "notes_on_the_results": {"doubts": ["For saddle 1: the surface is so flat that the vibrations don't confirm it as a saddle."]}, "run_times": ["search by a learned potential (OrbMol-v2) plus a model of solvation (28 atoms): 665 s on 32 vCPUs (Intel Xeon).", "convergence of saddles, with the descents to their ends, by B3LYP-D4 in C-PCM water, in PySCF, 4 runs (28 atoms): 694 to 880 s each on 16 vCPUs (AMD EPYC).", "relaxation of the lowest candidates by B3LYP-D4 in C-PCM water, in PySCF, 6 runs (28 atoms): 75 to 736 s each on 16 vCPUs (AMD EPYC, Intel Xeon).", "search by a learned potential (OrbMol-v2) plus a model of solvation, 12 runs (11 to 28 atoms): 42 to 1,061 s each on 16 vCPUs (AMD EPYC, Intel Xeon).", "vibrations by B3LYP-D4 in C-PCM water, in PySCF, 5 runs (28 atoms): 848 to 2,085 s each on 32 vCPUs (AMD EPYC, Intel Xeon).", "def2-TZVPD single points in PySCF, in four functionals in SMD water, and in ωB97M-V also in C-PCM and a vacuum, 10 runs (28 atoms): 709 to 1,232 s each on 8 vCPUs (AMD EPYC, Intel Xeon).", "relaxation of the lowest candidates by B3LYP-D4 in C-PCM water, in PySCF (17 atoms): 481 s on 8 vCPUs (AMD EPYC).", "vibrations by B3LYP-D4 in C-PCM water, in PySCF (17 atoms): 242 s on 16 vCPUs (AMD EPYC).", "relaxation of the lowest candidates by B3LYP-D4 in C-PCM water, in PySCF, 4 runs (2 to 11 atoms): 16 to 324 s each on 4 vCPUs (AMD EPYC).", "vibrations by B3LYP-D4 in C-PCM water, in PySCF, 4 runs (2 to 11 atoms): 7 to 174 s each on 4 vCPUs (AMD EPYC).", "search by a learned potential (OrbMol-v2) plus a model of solvation, 2 runs (2 to 8 atoms): 9 to 157 s each on 4 vCPUs (AMD EPYC).", "def2-TZVPD single points in PySCF, in four functionals in SMD water, and in ωB97M-V also in C-PCM and a vacuum, 5 runs (2 to 17 atoms): 9 to 519 s each on 4 vCPUs (AMD EPYC, Intel Xeon)."]}